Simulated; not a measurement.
{"series": "The Ni–Sb system: Hall coefficients", "what_changes": "the structure, and the share of Sb where the formulas differ", "about": "These values are gathered from the members' own records, and the series may have further members that aren't given here. A pair of members is compared in the methods that have both. The methods disagree on it if two put it in opposite orders, each by more than any stated margin, and it's otherwise too close to tell if one is within that margin. Signs are counted likewise. A percentage is null where the mean size is within the margin. Agreement between methods doesn't show that they're right.", "quantities": [{"quantity": "the mean weak-field Hall coefficient at 295 K, for equal mean free paths, in 1e-10 m³/C", "methods_and_checks": ["Plane-wave PAW DFT, on perfect crystals at zero pressure, some of which may really be disordered, or stable only at another pressure or temperature. The main method is r²SCAN. Every method takes the main one's 0 K lattice. The transport is semiclassical, and the scattering isn't calculated: all states are assumed to have equal paths. The mean is a third of the Hall tensor's trace, and is negative for electrons. Our Hall coefficients missed their lab check, which was fixed beforehand for equal paths. In 15 nonmagnetic compounds at room temperature, two of them silicides and none an aluminide, the main method's differed from the measured ones by a median 59%, with one sign wrong, and 5 of 14 elements' signs were wrong too. For equal times the compounds' differed by 57%, with no sign wrong. With the phonons' own scattering they differed by 39%, with no sign wrong, in the 14 that gave a value. Most of the measurements are of films or were read off figures, and three doubtful ones were left out. Other studies of three of our worst misses, which we looked for only afterwards, differ from those used by up to tenfold and lie nearer to ours, so these figures may overstate our errors up to twofold."], "members": [{"member": "Ni3Sb (Fm-3m)", "note": "In HSE06 the program warned of a possible lower state, with a gap or unpaired spins, though true metals can get that warning too. None was searched for. Its lattice has imaginary harmonic phonons at 295 K in r²SCAN, PBEsol and RPBE, of up to 9.2i meV. Whether the real crystal keeps this structure wasn't calculated. In r²SCAN its bands' parts of the mean Hall coefficient for equal paths nearly cancel, so unequal scattering could change even its sign.", "r²SCAN": 0.136, "PBEsol": 0.119, "LAK": 0.152, "HSE06": 0.155, "r²SCAN with spin–orbit coupling": 0.135}, {"member": "Ni3Sb (Pmmn)", "note": "In HSE06 the program warned of a possible lower state, with a gap or unpaired spins, though true metals can get that warning too. None was searched for. In r²SCAN its bands' parts of the mean Hall coefficient for equal paths nearly cancel, so unequal scattering could change even its sign.", "r²SCAN": 0.135, "PBEsol": 0.11, "LAK": 0.172, "HSE06": 0.179, "r²SCAN with spin–orbit coupling": 0.145}, {"member": "Ni5Sb2 (C2/m)", "note": "In HSE06 the program warned of a possible lower state, with a gap or unpaired spins, though true metals can get that warning too. None was searched for. The mean Hall coefficient's sign depends on the scattering: r²SCAN's for equal paths is the opposite of that for equal times, and so may be wrong. In r²SCAN its bands' parts of the mean Hall coefficient for equal paths nearly cancel, so unequal scattering could change even its sign.", "r²SCAN": -0.037, "PBEsol": -0.014, "LAK": -0.113, "HSE06": -0.002, "r²SCAN with spin–orbit coupling": -0.018}, {"member": "NiSb (P6_3/mmc)", "note": "In HSE06 the program warned of a possible lower state, with a gap or unpaired spins, though true metals can get that warning too. None was searched for. The mean Hall coefficient's sign depends on the scattering: r²SCAN's for equal paths is the opposite of that for the phonons' own scattering in r²SCAN, PBEsol and RPBE, and so may be wrong. In r²SCAN its bands' parts of the mean Hall coefficient for equal paths nearly cancel, so unequal scattering could change even its sign.", "r²SCAN": 0.095, "PBEsol": -0.027, "LAK": 0.346, "HSE06": 0.249, "r²SCAN with spin–orbit coupling": 0.104}, {"member": "NiSb2 (Pnnm)", "note": "The mean Hall coefficient's sign depends on the scattering: r²SCAN's for equal paths is the opposite of that for equal times, and so may be wrong. In r²SCAN its bands' parts of the mean Hall coefficient for equal paths nearly cancel, so unequal scattering could change even its sign.", "r²SCAN": -0.722, "PBEsol": -0.328, "LAK": -1.04, "HSE06": -1.09, "r²SCAN with spin–orbit coupling": -1.22}, {"member": "NiSb3 (Im-3)", "note": "In HSE06 the program warned of a possible lower state, with a gap or unpaired spins, though true metals can get that warning too. None was searched for.", "r²SCAN": -7.52, "PBEsol": -7.22, "LAK": -7.42, "HSE06": -7.66, "r²SCAN with spin–orbit coupling": -7.68}], "agreement": {"margin": 0.05, "all methods": {"on_each_member's_sign": {"agree": 4, "disagree": 0, "too_close_to_tell": 2}, "on_each_pair's_order": {"agree": 11, "disagree": 2, "too_close_to_tell": 2}}, "PBEsol against r²SCAN": {"on_each_member's_sign": {"agree": 4, "disagree": 0, "too_close_to_tell": 2}, "on_each_pair's_order": {"agree": 11, "disagree": 0, "too_close_to_tell": 4}, "mean_difference": 0.0922, "mean_absolute_difference_as_percent_of_the_mean_size": 10.2, "mean_absolute_difference_in_changes_between_members_as_percent_of_their_mean_size": 8.8}, "LAK against r²SCAN": {"on_each_member's_sign": {"agree": 5, "disagree": 0, "too_close_to_tell": 1}, "on_each_pair's_order": {"agree": 12, "disagree": 0, "too_close_to_tell": 3}, "mean_difference": 0.00167, "mean_absolute_difference_as_percent_of_the_mean_size": 9.2, "mean_absolute_difference_in_changes_between_members_as_percent_of_their_mean_size": 8.3}, "HSE06 against r²SCAN": {"on_each_member's_sign": {"agree": 5, "disagree": 0, "too_close_to_tell": 1}, "on_each_pair's_order": {"agree": 12, "disagree": 0, "too_close_to_tell": 3}, "mean_difference": -0.0427, "mean_absolute_difference_as_percent_of_the_mean_size": 8.8, "mean_absolute_difference_in_changes_between_members_as_percent_of_their_mean_size": 7.8}, "r²SCAN with spin–orbit coupling against r²SCAN": {"on_each_member's_sign": {"agree": 5, "disagree": 0, "too_close_to_tell": 1}, "on_each_pair's_order": {"agree": 12, "disagree": 0, "too_close_to_tell": 3}, "mean_difference": -0.104, "mean_absolute_difference_as_percent_of_the_mean_size": 8.1, "mean_absolute_difference_in_changes_between_members_as_percent_of_their_mean_size": 7.6}}}, {"quantity": "the mean weak-field Hall coefficient at 295 K, for equal relaxation times, in 1e-10 m³/C", "methods_and_checks": ["Plane-wave PAW DFT, on perfect crystals at zero pressure, some of which may really be disordered, or stable only at another pressure or temperature. The main method is r²SCAN. Every method takes the main one's 0 K lattice. The transport is semiclassical, and the scattering isn't calculated: all states are assumed to have equal times. The mean is a third of the Hall tensor's trace, and is negative for electrons. Our Hall coefficients missed their lab check, which was fixed beforehand for equal paths. In 15 nonmagnetic compounds at room temperature, two of them silicides and none an aluminide, the main method's differed from the measured ones by a median 59%, with one sign wrong, and 5 of 14 elements' signs were wrong too. For equal times the compounds' differed by 57%, with no sign wrong. With the phonons' own scattering they differed by 39%, with no sign wrong, in the 14 that gave a value. Most of the measurements are of films or were read off figures, and three doubtful ones were left out. Other studies of three of our worst misses, which we looked for only afterwards, differ from those used by up to tenfold and lie nearer to ours, so these figures may overstate our errors up to twofold."], "members": [{"member": "Ni3Sb (Fm-3m)", "note": "In HSE06 the program warned of a possible lower state, with a gap or unpaired spins, though true metals can get that warning too. None was searched for. Its lattice has imaginary harmonic phonons at 295 K in r²SCAN, PBEsol and RPBE, of up to 9.2i meV. Whether the real crystal keeps this structure wasn't calculated. In r²SCAN its bands' parts of the mean Hall coefficient for equal paths nearly cancel, so unequal scattering could change even its sign.", "r²SCAN": 0.238, "PBEsol": 0.225, "LAK": 0.248, "HSE06": 0.176, "r²SCAN with spin–orbit coupling": 0.215}, {"member": "Ni3Sb (Pmmn)", "note": "In HSE06 the program warned of a possible lower state, with a gap or unpaired spins, though true metals can get that warning too. None was searched for. In r²SCAN its bands' parts of the mean Hall coefficient for equal paths nearly cancel, so unequal scattering could change even its sign.", "r²SCAN": 0.394, "PBEsol": 0.352, "LAK": 0.451, "HSE06": 0.461, "r²SCAN with spin–orbit coupling": 0.448}, {"member": "Ni5Sb2 (C2/m)", "note": "In HSE06 the program warned of a possible lower state, with a gap or unpaired spins, though true metals can get that warning too. None was searched for. The mean Hall coefficient's sign depends on the scattering: r²SCAN's for equal paths is the opposite of that for equal times, and so may be wrong. In r²SCAN its bands' parts of the mean Hall coefficient for equal paths nearly cancel, so unequal scattering could change even its sign.", "r²SCAN": 0.445, "PBEsol": 0.449, "LAK": 0.432, "HSE06": 0.176, "r²SCAN with spin–orbit coupling": 0.468}, {"member": "NiSb (P6_3/mmc)", "note": "In HSE06 the program warned of a possible lower state, with a gap or unpaired spins, though true metals can get that warning too. None was searched for. The mean Hall coefficient's sign depends on the scattering: r²SCAN's for equal paths is the opposite of that for the phonons' own scattering in r²SCAN, PBEsol and RPBE, and so may be wrong. In r²SCAN its bands' parts of the mean Hall coefficient for equal paths nearly cancel, so unequal scattering could change even its sign.", "r²SCAN": 0.308, "PBEsol": 0.136, "LAK": 0.514, "HSE06": 0.482, "r²SCAN with spin–orbit coupling": 0.232}, {"member": "NiSb2 (Pnnm)", "note": "The mean Hall coefficient's sign depends on the scattering: r²SCAN's for equal paths is the opposite of that for equal times, and so may be wrong. In r²SCAN its bands' parts of the mean Hall coefficient for equal paths nearly cancel, so unequal scattering could change even its sign.", "r²SCAN": 1.39, "PBEsol": 1.17, "LAK": 1.7, "HSE06": 1.05, "r²SCAN with spin–orbit coupling": 0.886}, {"member": "NiSb3 (Im-3)", "note": "In HSE06 the program warned of a possible lower state, with a gap or unpaired spins, though true metals can get that warning too. None was searched for.", "r²SCAN": -3.77, "PBEsol": -3.09, "LAK": -3.8, "HSE06": -4.01, "r²SCAN with spin–orbit coupling": -4.02}], "agreement": {"margin": 0.05, "all methods": {"on_each_member's_sign": {"agree": 6, "disagree": 0}, "on_each_pair's_order": {"agree": 10, "disagree": 4, "too_close_to_tell": 1}}, "PBEsol against r²SCAN": {"on_each_member's_sign": {"agree": 6, "disagree": 0}, "on_each_pair's_order": {"agree": 14, "disagree": 1}, "mean_difference": 0.0395, "mean_absolute_difference_as_percent_of_the_mean_size": 17.3, "mean_absolute_difference_in_changes_between_members_as_percent_of_their_mean_size": 19.1}, "LAK against r²SCAN": {"on_each_member's_sign": {"agree": 6, "disagree": 0}, "on_each_pair's_order": {"agree": 12, "disagree": 2, "too_close_to_tell": 1}, "mean_difference": 0.09, "mean_absolute_difference_as_percent_of_the_mean_size": 9.6, "mean_absolute_difference_in_changes_between_members_as_percent_of_their_mean_size": 9.1}, "HSE06 against r²SCAN": {"on_each_member's_sign": {"agree": 6, "disagree": 0}, "on_each_pair's_order": {"agree": 11, "disagree": 2, "too_close_to_tell": 2}, "mean_difference": -0.112, "mean_absolute_difference_as_percent_of_the_mean_size": 17.6, "mean_absolute_difference_in_changes_between_members_as_percent_of_their_mean_size": 14.2}, "r²SCAN with spin–orbit coupling against r²SCAN": {"on_each_member's_sign": {"agree": 6, "disagree": 0}, "on_each_pair's_order": {"agree": 13, "disagree": 0, "too_close_to_tell": 2}, "mean_difference": -0.129, "mean_absolute_difference_as_percent_of_the_mean_size": 14.2, "mean_absolute_difference_in_changes_between_members_as_percent_of_their_mean_size": 13.8}}}, {"quantity": "the transverse magnetoresistance at 295 K, in 10 T and for a path of 10 nm, in %", "methods_and_checks": ["Plane-wave PAW DFT, on perfect crystals at zero pressure, some of which may really be disordered, or stable only at another pressure or temperature. The main method is r²SCAN. Every method takes the main one's 0 K lattice. The transport is semiclassical, and the scattering isn't calculated: all states are assumed to have equal paths. It's a mean over three axes at right angles, and has no lab check."], "members": [{"member": "Ni3Sb (Fm-3m)", "note": "In HSE06 the program warned of a possible lower state, with a gap or unpaired spins, though true metals can get that warning too. None was searched for. Its lattice has imaginary harmonic phonons at 295 K in r²SCAN, PBEsol and RPBE, of up to 9.2i meV. Whether the real crystal keeps this structure wasn't calculated.", "r²SCAN": 0.45, "PBEsol": 0.49, "LAK": 0.42, "HSE06": 0.47, "r²SCAN with spin–orbit coupling": 0.39}, {"member": "Ni3Sb (Pmmn)", "note": "In HSE06 the program warned of a possible lower state, with a gap or unpaired spins, though true metals can get that warning too. None was searched for.", "r²SCAN": 1.4, "PBEsol": 1.3, "LAK": 1.4, "HSE06": 1.6, "r²SCAN with spin–orbit coupling": 1.6}, {"member": "Ni5Sb2 (C2/m)", "note": "In HSE06 the program warned of a possible lower state, with a gap or unpaired spins, though true metals can get that warning too. None was searched for.", "r²SCAN": 3.8, "PBEsol": 3.8, "LAK": 3.8, "HSE06": 3.9, "r²SCAN with spin–orbit coupling": 3.4}, {"member": "NiSb (P6_3/mmc)", "note": "In HSE06 the program warned of a possible lower state, with a gap or unpaired spins, though true metals can get that warning too. None was searched for.", "r²SCAN": 0.72, "PBEsol": 0.73, "LAK": 0.75, "HSE06": 0.76, "r²SCAN with spin–orbit coupling": 1.2}, {"member": "NiSb2 (Pnnm)", "r²SCAN": 1.3, "PBEsol": 1.5, "LAK": 1.3, "HSE06": 1.3, "r²SCAN with spin–orbit coupling": 1.5}, {"member": "NiSb3 (Im-3)", "note": "In HSE06 the program warned of a possible lower state, with a gap or unpaired spins, though true metals can get that warning too. None was searched for.", "r²SCAN": 3.7, "PBEsol": 4.2, "LAK": 3.5, "HSE06": 3.5, "r²SCAN with spin–orbit coupling": 2.9}], "agreement": {"margin": 0.01, "all methods": {"on_each_member's_sign": {"agree": 6, "disagree": 0}, "on_each_pair's_order": {"agree": 13, "disagree": 2}}, "PBEsol against r²SCAN": {"on_each_member's_sign": {"agree": 6, "disagree": 0}, "on_each_pair's_order": {"agree": 13, "disagree": 2}, "mean_difference": 0.108, "mean_absolute_difference_as_percent_of_the_mean_size": 7.5, "mean_absolute_difference_in_changes_between_members_as_percent_of_their_mean_size": 14.1}, "LAK against r²SCAN": {"on_each_member's_sign": {"agree": 6, "disagree": 0}, "on_each_pair's_order": {"agree": 15, "disagree": 0}, "mean_difference": -0.0333, "mean_absolute_difference_as_percent_of_the_mean_size": 2.3, "mean_absolute_difference_in_changes_between_members_as_percent_of_their_mean_size": 4.8}, "HSE06 against r²SCAN": {"on_each_member's_sign": {"agree": 6, "disagree": 0}, "on_each_pair's_order": {"agree": 15, "disagree": 0}, "mean_difference": 0.0267, "mean_absolute_difference_as_percent_of_the_mean_size": 4.9, "mean_absolute_difference_in_changes_between_members_as_percent_of_their_mean_size": 9.0}, "r²SCAN with spin–orbit coupling against r²SCAN": {"on_each_member's_sign": {"agree": 6, "disagree": 0}, "on_each_pair's_order": {"agree": 15, "disagree": 0}, "mean_difference": -0.0633, "mean_absolute_difference_as_percent_of_the_mean_size": 18.8, "mean_absolute_difference_in_changes_between_members_as_percent_of_their_mean_size": 32.8}}}]}